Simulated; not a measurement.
{"formula": "C15H16AgN3O3S", "space_group": "P-1", "property": "surface energy and band edges", "of": {"face": "(1 0 0)", "termination": "H (out of CH3S), with half a plane of H at 0.34 Å, C at 0.78 Å, half a plane of H at 1.04 Å, CH2S (out of CH3S) at 1.49 Å and C at 1.69 Å beneath it as cut"}, "method": {"name": "r²SCAN+rVV10 on a slab, with HSE06 for the band edges that are marked so", "program": "dft", "known_error": "In our tests on ten faces, ionisation energies were on average 0.4 eV off in HSE06 and 0.8 in r²SCAN, and up to 1.1 and 1.7 too low (MgO), and seven faces' affinities 0.3 and 0.4 eV off on average, and up to 0.9 and 1.2; the surface energy is untested."}, "notes": ["Layers, chains or molecules can stay where the learned potential left them, with forces under the limit, so the outer atoms' moves are unsure.", "The cut isn't flat, but goes round some atoms.", "The cut breaks no bond between nearest neighbours.", "The slab is bare and stoichiometric. A learned potential (PET-OMat) chose its cut and starting positions, from which r²SCAN+rVV10 relaxed it, with its middle held. A reconstruction may have been missed.", "The remaining notes are on the crystal's structure and ground state.", "r²SCAN+rVV10 puts Cu's and Ag's filled d levels too high, so such a compound's gap is typically 0.6 to 1.1 eV too narrow, and can close."], "structure": {"cell": {"a": 7.528, "b": 9.807, "c": 11.405, "alpha": 73.64, "beta": 75.05, "gamma": 74.55}, "sites": [["Ag", "2i", 0.1255, 0.4897, 0.0824], ["C", "2i", 0.0266, 0.2486, 0.827], ["C", "2i", 0.1262, 0.0987, 0.8085], ["C", "2i", 0.1592, 0.7571, 0.5368], ["C", "2i", 0.1682, 0.8305, 0.6218], ["C", "2i", 0.223, 0.6061, 0.5572], ["C", "2i", 0.2393, 0.7559, 0.7284], ["C", "2i", 0.2434, 0.1555, 0.1568], ["C", "2i", 0.2682, 0.3987, 0.4601], ["C", "2i", 0.273, 0.2548, 0.3109], ["C", "2i", 0.2928, 0.5289, 0.6649], ["C", "2i", 0.2999, 0.6053, 0.749], ["C", "2i", 0.3236, 0.0171, 0.2148], ["C", "2i", 0.3562, 0.1179, 0.375], ["C", "2i", 0.3823, -0.001, 0.3255], ["C", "2i", 0.4837, 0.3352, 0.8732], ["O", "2i", 0.0564, 0.2894, 0.915], ["O", "2i", 0.0823, 0.6744, 0.2448], ["O", "2i", 0.3361, 0.3001, 0.5394], ["N", "2i", 0.2108, 0.542, 0.4661], ["N", "2i", 0.2203, 0.2726, 0.2023], ["N", "2i", 0.2381, 0.3809, 0.3509], ["H", "2i", 0.0218, 0.0347, 0.8195], ["H", "2i", 0.1042, 0.8154, 0.4532], ["H", "2i", 0.1199, 0.9475, 0.6045], ["H", "2i", 0.1519, 0.6115, 0.3941], ["H", "2i", 0.2069, 0.1086, 0.7132], ["H", "2i", 0.2192, 0.0433, 0.8743], ["H", "2i", 0.1755, 0.4727, 0.2943], ["H", "2i", 0.1933, 0.1766, 0.0709], ["H", "2i", 0.2474, 0.8129, 0.795], ["H", "2i", 0.3388, 0.9261, 0.1743], ["H", "2i", 0.3396, 0.4127, 0.68], ["H", "2i", 0.3726, 0.2828, 0.874], ["H", "2i", 0.3979, 0.1092, 0.4609], ["H", "2i", 0.4475, 0.8924, 0.3736], ["H", "2i", 0.4062, 0.6671, 0.21], ["H", "2i", 0.4534, 0.7178, 0.0449], ["S", "2i", 0.3872, 0.5197, 0.8872]], "relaxed_in": "r²SCAN+rVV10", "starting_structure": "a measured one from the Crystallography Open Database", "slab": {"atoms": 234, "thickness_A": 21.3, "surface_cell": {"a": 9.81, "b": 11.4, "gamma": 73.6}}}, "values": {"surface_energy_J_per_m2": 0.12, "ionisation_energy_eV": 5.03, "electron_affinity_eV": 2.13, "ionisation_energy_hse06_eV": 5.48, "electron_affinity_hse06_eV": 1.78, "gap_at_face_eV": 2.9, "tensile_surface_stress_averaged_over_directions_N_per_m": 0.0, "outer_atoms_move_out_from_slab_middle_A": {"H": 0.05}}, "ground_state": {"method": "r²SCAN+rVV10", "program": "dft", "energy_above_hull_meV_per_atom": 181, "magnetic_order": "none"}, "run_times": {"this_property": ["The learned potential PET-OMat, first guess at the structure, which DFT may not use (78 atoms): 64 s on 4 vCPUs (AMD EPYC).", "The learned potential PET-OMat, screening and relaxations of candidate slabs, 6 runs: from 7 s (at most 128 atoms) to 21 min (at most 200 atoms, 9 faces) on 16 vCPUs (Intel Xeon), summing to 33 min.", "r²SCAN+rVV10 relaxation in a fixed cell, 6 runs (cell with vacuum): from 2.4 min (156 atoms, 6 k-points, 20 steps) to 7.3 min (234 atoms, 4 k-points, 21 steps) on 16 vCPUs (Intel Xeon), summing to 24 min.", "r²SCAN+rVV10 single point, 12 runs: from 16 s (78 atoms, 18 k-points) to 1.8 min (234 atoms, 6 k-points, cell with vacuum) on 16 vCPUs (Intel Xeon), summing to 9.4 min.", "r²SCAN+rVV10 single point with band energies, 5 runs: from 15 s (78 atoms, 12 k-points, bands at 1 k-point) to 3.0 min (234 atoms, 6 k-points, bands at 14 k-points, cell with vacuum) on 16 vCPUs (Intel Xeon), summing to 8.0 min.", "HSE06 single point with band energies (78 atoms, 12 k-points, bands at 3 k-points): 2.1 min on 32 vCPUs (Intel Xeon).", "HSE06 single point, 3 runs (156 atoms, 4 k-points, cell with vacuum): 3.2 to 6.2 min each on 16 vCPUs (Intel Xeon), summing to 13 min.", "Together these used 25 vCPU-hours.", "These runs were for 3 cuts of its faces together."]}}